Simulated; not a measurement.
{"formula": "SrCa2PuO6", "space_group": "R3", "property": "magnetic ground state among collinear orders", "method": {"name": "r²SCAN", "program": "dft", "known_error": "On compounds of Ce, Yb and the actinides in our tests, it told rightly whether a magnet has a net moment or is an antiferromagnet in 29 of 41, and gave moments to 30 of 43 that have no magnetic order."}, "notes": ["The moments are spins alone, and a site's is that within a sphere whose radius is about 0.4 of its atom's shortest bond.", "A label such as O1 counts that element's sites, in the structure's order.", "The values with spin–orbit coupling rest on a further run, with no atom moved and the spins started along c. All the others leave it out. A small change in an actinide's spin doesn't show that the coupling matters little.", "A partly filled 5f shell has several states in r²SCAN, and a calculation can end in one that is up to 0.1 eV per atom above the lowest, with another gap and another ranking of the magnetic orders.", "The moments on plutonium are the spins alone, without the orbital moment, which opposes the spin and is usually as large or larger. The real moments on plutonium, and their order, may be quite different, or they may vanish.", "r²SCAN puts the filled 5f levels of plutonium too high and the empty ones too low, so the real gap may be much wider than r²SCAN's, as it was by 1.5 to 2 eV in our tests of three dioxides.", "With spin–orbit coupling a gap in r²SCAN is usually too narrow, so it needn't be nearer the real one than the gap without."], "caution": "Some of these results are doubtful; see the notes after them.", "values": {"magnetic_order": "ferromagnetic", "kind_of_order_is_decided_in_this_method": false, "net_moment_μB_per_formula_unit": 2.0, "magnetisation_T": 0.15, "site_moments_μB": {"Pu": 2.07, "O1": -0.07, "O2": -0.07}, "with_spin_orbit": {"sizes_of_spin_moments_μB": {"Pu": 1.88}, "net_spin_moment_μB_per_formula_unit": 1.88}, "without_it_on_the_same_k_points": {"sizes_of_spin_moments_μB": {"Pu": 2.07}, "net_spin_moment_μB_per_formula_unit": 2.0}, "list_of_orders_from_another_structure_or_filling": [{"order": "parallel spins", "energy_meV_per_magnetic_atom": 0}, {"order": "spins opposed in 2/3 of the Pu–Pu pairs at 5.88 Å and 1/3 at 6.13 Å", "energy_meV_per_magnetic_atom": 0.8}, {"order": "spins opposed in 2/3 of the Pu–Pu pairs at 5.88 Å and 2/3 at 6.13 Å", "energy_meV_per_magnetic_atom": 0.9}, {"order": "spins opposed in none of the Pu–Pu pairs at 5.88 Å and all at 6.13 Å", "energy_meV_per_magnetic_atom": 0.9}]}, "structure": {"cell": {"a": 5.883, "c": 15.319}, "sites": [["Sr", "3a", 0, 0, 0], ["Ca", "3a", 0, 0, 0.2153], ["Ca", "3a", 0, 0, 0.7269], ["Pu", "3a", 0, 0, 0.5156], ["O", "9b", 0.0415, 0.3427, 0.115], ["O", "9b", 0.0669, 0.674, 0.2683]], "relaxed_in": "r²SCAN", "starting_structure": "a calculated one from the Alexandria database"}, "ground_state": {"method": "r²SCAN", "program": "dft", "energy_above_hull_meV_per_atom": 68}, "notes_on_the_results": {"notes": ["By their coarse meshes of k-points, the list's energies can be several meV off.", "The runs in the list of orders had another structure, spin state or filling of the orbitals than the ground state, so their energies don't measure the coupling of its spins.", "The lowest orders that were compared lie within 1 meV per magnetic atom of each other, so in this method the crystal would order only below about 10 K, if at all, unless other pairs of spins couple more strongly.", "The magnetic order is undecided, since the lowest states are too close to rank with confidence. One of them has opposed spins and no net moment, and the values are for another.", "This is the lowest state found from 12 collinear starts. The list's distances and energies, per Pu, are from rougher runs with fewer k-points, on one structure close to the final one. With the two compared states relaxed and with the full k-points, the best other state lies 0.8 meV per Pu higher. In the rougher runs, an opposed order at +0.9 meV per Pu has a gap in r²SCAN that is 0.05 eV wider than parallel spins'.", "Parallel spins gain 233 meV per Pu on leaving the crystal's symmetry, under which the electrons share a degenerate level's orbitals equally. That comes from filling some of those orbitals rather than others, together with the distortion, and mostly from the filling if the atoms hardly move.", "Spin–orbit coupling, which the search of orders leaves out, splits an f shell's levels by itself, so the real crystal may gain nothing by distorting.", "A distortion to a lower symmetry strains the crystal by up to 0.3% and shifts atoms by up to 0.02 Å, which is averaged out in the structure that is given."]}}